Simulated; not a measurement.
{"formula": "Sc4P3S", "space_group": "Pm-3m", "property": "plasma frequency and Fermi velocity", "method": {"name": "r²SCAN", "program": "The DFT code and BoltzTraP2 26.3.1", "known_error": "In our tests on 28 metals, its plasma frequencies missed the measured ones by 13% in the median and were mostly too high, most of all in the magnets Fe and FeSn, at 1.7 and 2.6 times the measured."}, "notes": ["BoltzTraP2 interpolated the bands from 60 irreducible k-points. The sums over the Fermi surface are at 300 K, without spin–orbit coupling. The plasma frequency is Drude's, unscreened. All electrons are taken to have one mean free path λ, which isn't calculated. Correlations that make electrons heavier are left out."], "structure": {"cell": {"a": 5.288}, "sites": [["Sc", "1a", 0, 0, 0], ["Sc", "3c", 0, 0.5, 0.5], ["P", "3d", 0.5, 0, 0], ["S", "1b", 0.5, 0.5, 0.5]], "relaxed_in": "r²SCAN", "starting_structure": "a calculated one from the Alexandria database"}, "values": {"plasma_frequency_eV": 3.97, "rms_fermi_velocity_1e5_m_per_s": 7.3, "resistivity_times_mean_free_path_1e-16_ohm_m2": 22.9}, "ground_state": {"method": "r²SCAN", "program": "dft", "energy_above_hull_meV_per_atom": 4, "magnetic_order": "none"}, "notes_on_the_results": {"notes": ["On their own k-mesh, these sums have 0.21 states per eV and atom at the Fermi level."]}, "run_times": {"this_property": ["r²SCAN single point with band energies, 2 runs (8 atoms, 500 k-points): 9 s (bands at 28 k-points) and 11 s (bands at 60 k-points) on 4 vCPUs (AMD EPYC).", "r²SCAN single point with band energies (8 atoms, 500 k-points, bands at 320 k-points): 9 s on 16 vCPUs (AMD EPYC).", "BoltzTraP2, band interpolation and Boltzmann transport, 2 runs (8 atoms, 6 bands): 5 s (28 irreducible k-points) and 6 s (60 irreducible k-points) on 4 vCPUs (Intel Xeon).", "Together these used 4.5 vCPU-minutes."]}}